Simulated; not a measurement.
{"formula": "Sr2AuGa4Ge3", "space_group": "P-4m2", "property": "relaxed structure and formation energy", "method": {"name": "r²SCAN", "program": "dft", "known_error": "On alloys and other crystals with few anions or none in our tests, it missed measured formation enthalpies by 0.05 eV per atom and volumes by 1.5% on average. Its competing phases and elements may have used any of our builds. Put on one zero, their energies agreed within 0.13 meV per atom in nine of ten, but about one magnetic run in fifty ended in another state."}, "notes": ["A learned potential took the relaxation's first steps, and DFT finished it. No distortion of lower symmetry was looked for, except any that an order of spins or orbitals brings, so the crystal may be unstable against one.", "The values with spin–orbit coupling rest on a further run, with no atom moved. All the others leave it out.", "The hull is built from a list of measured and predicted phases of these elements, in the same method. Most of those were relaxed by a learned potential and then loosely by DFT, which in a few left the potential's cell as it was.", "In our tests the cohesive energies of 22 transition metals missed by 0.4 eV per atom on average, and a compound carries its elements' errors in proportion.", "The states at the Fermi level are averaged over about 0.1 eV.", "A label such as Ga1 counts that element's sites, in the structure's order.", "The formation energy is relative to fcc Sr (ferromagnetic in r²SCAN, unlike the real metal; the moments lower that metal by about 8 meV per Sr atom), fcc Au, α-Ga and diamond Ge.", "Our list of phases has no other structure of this formula, so none was compared."], "values": {"formation_energy_eV_per_atom": -0.429, "energy_above_hull_meV_per_atom": 69, "cohesive_energy_eV_per_atom": 3.43, "band_gap_eV": 0.0, "states_at_fermi_level_per_eV_per_atom": 0.31, "unenhanced_sommerfeld_coefficient_mJ_per_K2_per_mol_of_atoms": 0.74, "density_g_per_cm3": 6.66, "volume_Å3_per_atom": 21.65, "magnetic_order": "none", "formation_energy_with_spin_orbit_eV_per_atom": -0.433, "band_gap_with_spin_orbit_eV": 0.0, "states_at_fermi_level_with_spin_orbit_per_eV_per_atom": 0.29, "dimensions_of_bonding": 3, "is_polar": false, "nearest_neighbours_Å": {"Ga–Ge": 2.55, "Au–Ga": 2.63, "Sr–Au": 3.4}, "neighbours": {"Sr": "2 Au at 3.40 Å, 6 Ge (2 at 3.40 and 4 at 3.52 Å) and 8 Ga (4 at 3.47 and 4 at 3.48 Å) [1 more Ge at 3.87 Å]", "Au": "4 Ga at 2.63 Å, 4 Ge at 3.26 Å and 4 Sr at 3.40 Å", "Ga1 and Ga2": "4 Ge at 2.63 Å, 4 Ga at 3.26 Å and 4 Sr at 3.47 Å", "Ga3": "3 Ge (1 at 2.55 and 2 at 2.63 Å), 2 Au at 2.63 Å and 4 Sr at 3.48 Å", "Ge1": "4 Ga at 2.63 Å, 4 Au at 3.26 Å and 4 Sr at 3.40 Å", "Ge2": "5 Ga (1 at 2.55 and 4 at 2.63 Å) and 4 Sr at 3.52 Å [1 more Sr at 3.87 Å]"}, "lowest_mixture_of_other_formulas": [{"formula": "SrGa2Ge3", "space_group": "Cmc2_1", "share_of_atoms": 0.48, "formation_energy_eV_per_atom": -0.362, "structure_is_by_analogy": true}, {"formula": "SrAuGa3", "space_group": "Cmcm", "share_of_atoms": 0.4, "formation_energy_eV_per_atom": -0.593, "structure_is_by_analogy": true}, {"formula": "Sr2AuGe3", "space_group": "Fmmm", "share_of_atoms": 0.12, "formation_energy_eV_per_atom": -0.722, "structure_is_from": "OQMD"}], "energy_above_that_mixture_meV_per_atom": 69}, "structure": {"cell": {"a": 4.608, "c": 10.198}, "sites": [["Sr", "2g", 0, 0.5, 0.2451], ["Au", "1a", 0, 0, 0], ["Ga", "1c", 0.5, 0.5, 0.5], ["Ga", "1d", 0, 0, 0.5], ["Ga", "2g", 0, 0.5, 0.8747], ["Ge", "1b", 0.5, 0.5, 0], ["Ge", "2g", 0, 0.5, 0.6245]], "relaxed_in": "r²SCAN", "before_relaxation": {"source": "a calculated one from the Alexandria database", "space_group": "P-4m2", "cell": {"a": 4.673, "c": 10.296}, "sites": [["Sr", "2g", 0, 0.5, 0.2434], ["Au", "1a", 0, 0, 0], ["Ga", "1c", 0.5, 0.5, 0.5], ["Ga", "1d", 0, 0, 0.5], ["Ga", "2g", 0, 0.5, 0.8766], ["Ge", "1b", 0.5, 0.5, 0], ["Ge", "2g", 0, 0.5, 0.6267]]}}, "notes_on_the_results": {"notes": ["No moments survive from a start with parallel spins."]}, "run_times": {"relaxation_and_ground_state": ["The learned potential PET-MAD, first guess at the structure, which DFT may not use (10 atoms): 14 s on 4 vCPUs (AMD EPYC).", "r²SCAN single point, 4 runs (10 atoms): from 12 s (144 k-points, light settings) to 24 s (432 k-points) on 4 vCPUs (AMD EPYC), summing to 73 s.", "r²SCAN relaxation (10 atoms, 192 k-points, 5 steps): 11 s on 16 vCPUs (AMD EPYC).", "r²SCAN single point with band energies (10 atoms, 196 k-points, bands at 121 k-points): 18 s on 16 vCPUs (AMD EPYC).", "r²SCAN single point with density of states (10 atoms, 147 k-points, 1,176-point k-mesh for the density of states): 23 s on 16 vCPUs (AMD EPYC).", "r²SCAN+SOC single point with density of states (10 atoms, 147 k-points, 1,176-point k-mesh for the density of states): 50 s on 16 vCPUs (AMD EPYC).", "Together these used 33 vCPU-minutes."]}}